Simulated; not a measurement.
{"formula": "Cs3InO3", "space_group": "C2/m", "property": "Bader charges", "method": {"name": "r²SCAN+rVV10, with Bader's analysis of the density", "program": "our DFT code", "known_error": "In our tests on over 100 crystals, our DFT code's and VASP's mean charges of an element differed by 0.01 e in the median, and by about 0.3 e at most, in perchlorates, where our DFT code's match a calculation with all the electrons."}, "notes": ["A Bader charge is not an oxidation state: in a salt it's usually smaller, and in an alloy it also counts how the atoms share the space.", "Our own script averages the atoms' charges, and gives any maximum of the density on a bond between two like atoms of a non-metal or metalloid to those atoms.", "The remaining notes are on the crystal's structure and ground state.", "The gap in r²SCAN+rVV10 is typically 20 to 30% too narrow, by our tests."], "caution": "The crystal's structure or ground state is in some doubt; see the notes after the results.", "structure": {"cell": {"a": 7.877, "b": 12.226, "c": 7.329, "beta": 102.77}, "sites": [["Cs", "4g", 0, 0.1984, 0], ["Cs", "4h", 0, 0.2621, 0.5], ["Cs", "4i", 0.3655, 0, 0.1558], ["In", "4i", 0.1712, 0, 0.6514], ["O", "4i", 0.0996, 0, 0.3537], ["O", "8j", 0.2063, 0.3622, 0.2288]], "relaxed_in": "r²SCAN+rVV10", "starting_structure": "a calculated one from the Open Quantum Materials Database"}, "values": {"mean_charges_e": {"Cs": 0.8, "In": 1.66, "O": -1.35}, "mean_basin_volumes_Å3": {"Cs": 33.6, "In": 15.9, "O": 18.4}}, "ground_state": {"method": "r²SCAN+rVV10", "program": "our DFT code", "energy_above_hull_meV_per_atom": 8, "magnetic_order": "none"}, "notes_on_the_results": {"notes": ["The remaining notes are on the crystal's structure and ground state.", "The crystal lies 8 meV per atom above another structure of this formula, one from the Materials Project in space group P2_1/c."]}, "run_times": {"this_property": ["Our DFT code, r²SCAN+rVV10 single point with Bader charges (14 atoms, 5×5×5 k-mesh): 14 s on 16 vCPUs (Intel Xeon)."]}}